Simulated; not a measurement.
{"formula": "Ni3(BO3)2", "space_group": "Pnnm", "property": "electronic permittivity and Born charges", "method": {"name": "HSE06 perturbation theory, with the ions held, on the structure from r²SCAN+U (U = 2.4 eV on Ni), in its magnetic order and averaged over that order's domains", "program": "dft", "known_error": "In our tests of HSE06 on 15 magnetic insulators, beside four in which it gave no value or didn't finish, the electronic permittivity was typically 6% from the measured one, and no crystal's mean error was much over 10%, except in two compounds of Eu, whose values were 20 and 51% too high."}, "notes": ["The indices and the reflectance, at normal incidence, hold well below the gap and above the vibrations, and the polarisability is by Clausius and Mossotti's relation. A single permittivity is a mean over directions, and the single index and the reflectance follow from the mean electronic permittivity. The principal indices are listed lowest first, and the birefringence is their spread.", "Tensors have x along a and y in the plane of a and b, and a Born tensor is that of the atom at its site's listed position, with a row for each direction of the field. An element's sites are numbered in the structure's order.", "The structure's stability wasn't tested in HSE06.", "The remaining notes are on the crystal's structure and ground state.", "In our tests on oxides of divalent Mn or Ni, the gap in r²SCAN with a U was mostly too narrow, by up to 1.8 eV.", "r²SCAN+U can choose the wrong magnetic order, or give one to a crystal that really has none."], "structure": {"cell": {"a": 4.467, "b": 5.408, "c": 8.311}, "sites": [["Ni", "2a", 0, 0, 0], ["Ni", "4f", 0, 0.5, 0.1837], ["B", "4g", 0.4577, 0.254, 0], ["O", "4g", 0.2469, 0.6762, 0], ["O", "8h", 0.2007, 0.7019, 0.3598]], "relaxed_in": "r²SCAN+U (U = 2.4 eV on Ni)", "starting_structure": "a measured one from the Crystallography Open Database"}, "values": {"electronic_permittivity": 3.61, "refractive_index": 1.9, "principal_refractive_indices": [1.875, 1.891, 1.931], "birefringence": 0.056, "reflectance_below_the_gap": 0.096, "electronic_polarisability_Å3_per_formula_unit": 11.1, "electronic_permittivity_tensor": [[3.73, 0, 0], [0, 3.58, 0], [0, 0, 3.52]], "born_charges_e": [{"site": "Ni1", "mean": 2.0, "tensor": [[2.26, 0.21, 0], [0.21, 2.33, 0], [0, 0, 1.4]]}, {"site": "Ni2", "mean": 2.2, "tensor": [[2.03, 0.02, 0], [-0.07, 2.2, 0], [0, 0, 2.38]]}, {"site": "B", "mean": 2.29, "tensor": [[3.03, 0.55, 0], [0.59, 1.46, 0], [0, 0, 2.37]]}, {"site": "O1", "mean": -1.9, "tensor": [[-2.63, -0.2, 0], [-0.2, -1.78, 0], [0, 0, -1.29]]}, {"site": "O2", "mean": -1.8, "tensor": [[-1.78, -0.04, 0.16], [-0.01, -1.53, -0.11], [0.22, -0.1, -2.08]]}]}, "ground_state": {"method": "r²SCAN+U", "program": "dft", "energy_above_hull_meV_per_atom": 0, "magnetic_order": "antiferromagnetic"}, "run_times": {"this_property": ["HSE06 single point (44 atoms, 9 k-points, spin-polarised): 37 s on 16 vCPUs (AMD EPYC).", "HSE06 DFPT permittivity and Born charges with their ground state (44 atoms, 9 k-points, spin-polarised): 21 min on 32 vCPUs (AMD EPYC).", "Together these used 11 vCPU-hours."]}}